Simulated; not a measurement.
{"formula": "K2Mo2O7", "space_group": "P-1", "property": "Bader charges", "method": {"name": "r²SCAN, with Bader's analysis of the density", "program": "our DFT code", "known_error": "In our tests on over 100 crystals, our DFT code's and VASP's mean charges of an element differed by 0.01 e in the median, and by about 0.3 e at most, in perchlorates, where our DFT code's match a calculation with all the electrons."}, "notes": ["Sites are numbered by element in the order of the structure's list, and are given only where an element's atoms differ by 0.05 e or more.", "A Bader charge is not an oxidation state: in a salt it's usually smaller, and in an alloy it also counts how the atoms share the space.", "Our own script averages the atoms' charges, and gives any maximum of the density on a bond between two like atoms of a non-metal or metalloid to those atoms.", "The remaining notes are on the crystal's structure and ground state.", "In a wide-gap oxide of Ti, V, Nb, Ta, Mo or W, the gap in r²SCAN is typically 0 to 15% below the measured edge of absorption, by our tests."], "values": {"mean_charges_e": {"K": 0.89, "Mo": 2.75, "O": -1.04}, "charges_of_unlike_sites_e": {"Mo1": 2.72, "Mo2": 2.78, "O1": -1.04, "O2": -0.95, "O3": -0.99, "O4": -1.04, "O5": -1.13, "O6": -1.05, "O7": -1.09}, "mean_basin_volumes_Å3": {"K": 19.6, "Mo": 9.9, "O": 16.6}}, "structure": {"cell": {"a": 6.979, "b": 7.244, "c": 7.56, "alpha": 82.08, "beta": 68.34, "gamma": 85.66}, "sites": [["K", "2i", 0.1943, 0.3374, 0.3445], ["K", "2i", 0.2612, 0.8805, 0.0641], ["Mo", "2i", 0.2531, 0.4121, 0.8074], ["Mo", "2i", 0.3269, 0.8497, 0.5535], ["O", "2i", 0.0109, 0.5901, 0.1492], ["O", "2i", 0.1183, 0.9608, 0.7107], ["O", "2i", 0.2136, 0.708, 0.4531], ["O", "2i", 0.3232, 0.2703, 0.9814], ["O", "2i", 0.3511, 0.6494, 0.7665], ["O", "2i", 0.3789, 0.3142, 0.593], ["O", "2i", 0.4431, 0.0312, 0.3579]], "relaxed_in": "r²SCAN", "starting_structure": "a measured one from the Crystallography Open Database"}, "ground_state": {"method": "r²SCAN", "program": "our DFT code", "energy_above_hull_meV_per_atom": 0, "magnetic_order": "none"}, "run_times": {"this_property": ["Our DFT code, r²SCAN single point with Bader charges (22 atoms, 120 k-points): 18 s on 16 vCPUs (AMD EPYC)."]}}